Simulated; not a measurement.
{"series": "Ru(CH2C(CH)CH2)* → Ru* + CH2C(CH)CH2*, on the clean faces of conductors", "what_changes": "the face", "about": "These values are gathered from the members' own records, and the series may have further members that aren't given here. A pair of members is compared in the methods that have both. The methods disagree on it if two put it in opposite orders, each by more than any stated margin, and it's otherwise too close to tell if one is within that margin. Signs are counted likewise. A percentage is null where the mean size is within the margin. Agreement between methods doesn't show that they're right.", "quantities": [{"quantity": "the reaction's energy, in eV", "methods_and_checks": ["Plane-wave PAW DFT. rev-vdW-DF2 made the structures and vibrations, from starts that learned potentials proposed, and r²SCAN+rVV10, optB88-vdW and RPBE are single points on those structures. optB88-vdW is close kin to rev-vdW-DF2, so their agreement shows little, and RPBE has no dispersion, so it binds large fragments too weakly. A star marks what is adsorbed. Each fragment is alone in its cell on a clean face, where a film that grows is crowded and rough. Energies are electronic, with no zero-point energy unless they say so. Against 9 binding energies of H, O and small molecules on Ru, Rh and Ir, derived from measurements, the mean absolute error was 0.33 eV (29% of the mean size) in rev-vdW-DF2, 0.49 (43%) in r²SCAN+rVV10, 0.33 (29%) in optB88-vdW and 0.29 (25%) in RPBE. In rev-vdW-DF2, all of them were too strong. RPBE's error is mostly that of NH₃ and two alkanes, which it binds too weakly or not at all. In rev-vdW-DF2, 7 differences between them of over 0.2 eV (0.61 on average) were 25% off, and 100% had the right sign. So rev-vdW-DF2 missed our pass mark (0.2 eV and 25%, with differences under 50% off and 85% right in sign). Trends between faces are barely tested. No measured case had a halogen, a precursor or a large ligand, or was on Mo or a compound. In all 26 whole reactions that were checked against tabulated enthalpies (of metal halides, carbonyls and RuO₄), all four methods put the way from the gaseous precursor to the film too far uphill, by a mean 1.6 to 1.9 eV a molecule (47% to 57% of the mean size). Their spread doesn't show this error, and how it's shared among the steps is unknown."], "members": [{"member": "CsCl-type RuSi(110)", "rev-vdW-DF2": 1.15, "r²SCAN+rVV10": 1.02, "optB88-vdW": 1.11, "RPBE": 1.23}, {"member": "Ru(0001)", "rev-vdW-DF2": 0.27, "r²SCAN+rVV10": 0.29, "optB88-vdW": 0.32, "RPBE": 0.28}, {"member": "Ru(10-11)", "rev-vdW-DF2": 0.05, "r²SCAN+rVV10": 0.08, "optB88-vdW": 0.03, "RPBE": 0.12}, {"member": "Ru(10-15)", "rev-vdW-DF2": -0.19, "r²SCAN+rVV10": -0.2, "optB88-vdW": -0.07, "RPBE": -0.14}, {"member": "RuAl(100)", "rev-vdW-DF2": 0.09, "r²SCAN+rVV10": 0.25, "optB88-vdW": 0.0, "RPBE": -0.03}, {"member": "RuAl(110)", "rev-vdW-DF2": 0.56, "r²SCAN+rVV10": 0.56, "optB88-vdW": 0.56, "RPBE": 0.63}], "agreement": {"margin": 0.05, "all methods but RPBE": {"on_each_member's_sign": {"agree": 4, "disagree": 0, "too_close_to_tell": 2}, "on_each_pair's_order": {"agree": 13, "disagree": 0, "too_close_to_tell": 2}}, "all methods": {"on_each_member's_sign": {"agree": 4, "disagree": 0, "too_close_to_tell": 2}, "on_each_pair's_order": {"agree": 13, "disagree": 1, "too_close_to_tell": 1}}, "r²SCAN+rVV10 against rev-vdW-DF2": {"on_each_member's_sign": {"agree": 5, "disagree": 0, "too_close_to_tell": 1}, "on_each_pair's_order": {"agree": 13, "disagree": 0, "too_close_to_tell": 2}, "mean_difference": 0.0117, "mean_absolute_difference_as_percent_of_the_mean_size": 15.2, "mean_absolute_difference_in_changes_between_members_as_percent_of_their_mean_size": 18.9}, "optB88-vdW against rev-vdW-DF2": {"on_each_member's_sign": {"agree": 4, "disagree": 0, "too_close_to_tell": 2}, "on_each_pair's_order": {"agree": 14, "disagree": 0, "too_close_to_tell": 1}, "mean_difference": 0.00333, "mean_absolute_difference_as_percent_of_the_mean_size": 13.9, "mean_absolute_difference_in_changes_between_members_as_percent_of_their_mean_size": 15.9}, "RPBE against rev-vdW-DF2": {"on_each_member's_sign": {"agree": 4, "disagree": 0, "too_close_to_tell": 2}, "on_each_pair's_order": {"agree": 14, "disagree": 0, "too_close_to_tell": 1}, "mean_difference": 0.0267, "mean_absolute_difference_as_percent_of_the_mean_size": 17.3, "mean_absolute_difference_in_changes_between_members_as_percent_of_their_mean_size": 14.3}}}, {"quantity": "the barrier, as the rise from the reactants to the highest of them, the top and the products, in eV", "methods_and_checks": ["Plane-wave PAW DFT. rev-vdW-DF2 made the structures and vibrations, from starts that learned potentials proposed, and r²SCAN+rVV10, optB88-vdW and RPBE are single points on those structures. optB88-vdW is close kin to rev-vdW-DF2, so their agreement shows little, and RPBE has no dispersion, so it binds large fragments too weakly. A star marks what is adsorbed. Each fragment is alone in its cell on a clean face, where a film that grows is crowded and rough. Energies are electronic, with no zero-point energy unless they say so. Against 15 barriers of small molecules on Ru, Rh, Ir and NiAl, derived from measurements (three are those of functionals that match molecular beams, one of them RPBE), the mean absolute error was 0.41 eV (46% of the mean size) in rev-vdW-DF2, 0.50 (55%) in r²SCAN+rVV10, 0.35 (39%) in optB88-vdW and 0.16 (18%) in RPBE. On average rev-vdW-DF2 put the 7 from the gas 0.56 eV (77%) too low, the 5 splittings on the surface 0.29 eV (31%) too low and the 3 recombinations 0.28 eV (22%) too high. In rev-vdW-DF2, 29 differences between them of over 0.2 eV (0.87 on average) were 58% off, and 86% had the right sign. So rev-vdW-DF2 missed our pass mark (0.2 eV and 25%, with differences under 50% off and 85% right in sign). RPBE met it. Trends between faces are barely tested. No measured case had a halogen, a precursor or a large ligand, or was on Mo or a silicide. In all 26 whole reactions that were checked against tabulated enthalpies (of metal halides, carbonyls and RuO₄), all four methods put the way from the gaseous precursor to the film too far uphill, by a mean 1.6 to 1.9 eV a molecule (47% to 57% of the mean size). Their spread doesn't show this error, and how it's shared among the steps is unknown."], "members": [{"member": "CsCl-type RuSi(110)", "rev-vdW-DF2": 1.56, "r²SCAN+rVV10": 1.41, "optB88-vdW": 1.47, "RPBE": 1.8}, {"member": "Ru(0001)", "rev-vdW-DF2": 0.71, "r²SCAN+rVV10": 0.79, "optB88-vdW": 0.73, "RPBE": 0.73}, {"member": "Ru(10-11)", "note": "The saddle's mode hardly changes the reacting Ru–C distance, so it's mainly another motion, such as a turn, a slide or an approach to the slab.", "rev-vdW-DF2": 0.84, "r²SCAN+rVV10": 0.89, "optB88-vdW": 0.85, "RPBE": 0.94}, {"member": "Ru(10-15)", "rev-vdW-DF2": 0.55, "r²SCAN+rVV10": 0.6, "optB88-vdW": 0.61, "RPBE": 0.6}, {"member": "RuAl(100)", "rev-vdW-DF2": 0.81, "r²SCAN+rVV10": 0.94, "optB88-vdW": 0.74, "RPBE": 0.73}, {"member": "RuAl(110)", "rev-vdW-DF2": 1.03, "r²SCAN+rVV10": 1.11, "optB88-vdW": 1.02, "RPBE": 1.09}], "agreement": {"margin": 0.05, "all methods but RPBE": {"on_each_member's_sign": {"agree": 6, "disagree": 0}, "on_each_pair's_order": {"agree": 13, "disagree": 0, "too_close_to_tell": 2}}, "all methods": {"on_each_member's_sign": {"agree": 6, "disagree": 0}, "on_each_pair's_order": {"agree": 13, "disagree": 0, "too_close_to_tell": 2}}, "r²SCAN+rVV10 against rev-vdW-DF2": {"on_each_member's_sign": {"agree": 6, "disagree": 0}, "on_each_pair's_order": {"agree": 14, "disagree": 0, "too_close_to_tell": 1}, "mean_difference": 0.04, "mean_absolute_difference_as_percent_of_the_mean_size": 9.8, "mean_absolute_difference_in_changes_between_members_as_percent_of_their_mean_size": 25.2}, "optB88-vdW against rev-vdW-DF2": {"on_each_member's_sign": {"agree": 6, "disagree": 0}, "on_each_pair's_order": {"agree": 13, "disagree": 0, "too_close_to_tell": 2}, "mean_difference": -0.0133, "mean_absolute_difference_as_percent_of_the_mean_size": 4.7, "mean_absolute_difference_in_changes_between_members_as_percent_of_their_mean_size": 17.2}, "RPBE against rev-vdW-DF2": {"on_each_member's_sign": {"agree": 6, "disagree": 0}, "on_each_pair's_order": {"agree": 13, "disagree": 0, "too_close_to_tell": 2}, "mean_difference": 0.065, "mean_absolute_difference_as_percent_of_the_mean_size": 10.0, "mean_absolute_difference_in_changes_between_members_as_percent_of_their_mean_size": 30.6}}}]}